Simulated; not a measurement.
{"formula": "Pd2Zn", "space_group": "I4/mmm", "property": "plasma frequency and Fermi velocity", "method": {"name": "r²SCAN", "program": "The DFT code and BoltzTraP2 26.3.1", "known_error": "In our tests on 28 metals, its plasma frequencies missed the measured ones by 13% in the median and were mostly too high, most of all in the magnets Fe and FeSn, at 1.7 and 2.6 times the measured."}, "notes": ["BoltzTraP2 interpolated the bands from 525 irreducible k-points. The sums over the Fermi surface are at 300 K, without spin–orbit coupling. The plasma frequency is Drude's, unscreened. All electrons are taken to have one mean free path λ, which isn't calculated. Correlations that make electrons heavier are left out."], "caution": "The crystal's structure or ground state is in some doubt; see the notes after the results.", "structure": {"cell": {"a": 2.894, "c": 10.207}, "sites": [["Pd", "4e", 0, 0, 0.3447], ["Zn", "2a", 0, 0, 0]], "relaxed_in": "r²SCAN", "starting_structure": "a calculated one from the Alexandria database"}, "values": {"plasma_frequency_eV": 6.77, "rms_fermi_velocity_1e5_m_per_s": 9.18, "resistivity_times_mean_free_path_1e-16_ohm_m2": 10.0, "lowest_plasma_frequency_eV": 6.76, "highest_plasma_frequency_eV": 6.79, "resistivity_times_mean_free_path_along_best_axis_1e-16_ohm_m2": 9.83, "resistivity_times_mean_free_path_along_worst_axis_1e-16_ohm_m2": 10.3}, "ground_state": {"method": "r²SCAN", "program": "dft", "energy_above_hull_meV_per_atom": 13, "magnetic_order": "none"}, "notes_on_the_results": {"notes": ["The plasma frequency is 6.76 eV in the ab plane and 6.79 along c, with a root mean square of 6.77. On their own k-mesh, these sums have 0.30 states per eV and atom at the Fermi level.", "The resistivity times λ is 9.83 × 10⁻¹⁶ Ω m² in the ab plane and 10.3 along c, with a harmonic mean of 10.0.", "The remaining notes are on the crystal's structure and ground state.", "The crystal lies 13 meV per atom above another structure of this formula, one from the Materials Project in space group Pnma."]}, "run_times": {"this_property": ["r²SCAN single point with band energies, 3 runs (3 atoms, 1,125 k-points): from 7 s (bands at 161 k-points) to 10 s (bands at 320 k-points) on 4 vCPUs (AMD EPYC), summing to 27 s.", "BoltzTraP2, band interpolation and Boltzmann transport, 2 runs (3 atoms, 4 bands): 8 s (525 irreducible k-points) and 9 s (161 irreducible k-points) on 4 vCPUs (AMD EPYC).", "Together these used 2.9 vCPU-minutes."]}}